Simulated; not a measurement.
{"formula": "K2InSi4O10(OH)", "space_group": "P2_1/m", "property": "spin–orbit splittings at the band edges", "method": {"name": "r²SCAN with spin–orbit coupling", "program": "dft", "known_error": "In our tests on 11 semiconductors with no atom heavier than tellurium, r²SCAN's split-off energies were typically 5% under the measured ones (in Carrier and Wei, arXiv:cond-mat/0403409), while its gaps are usually too narrow, and its spin splittings have had only one test against measurement (Sakano et al., arXiv:1205.3005)."}, "notes": ["The bands, and so the gap, were made self-consistent with spin–orbit coupling, with no atom moved.", "The crystal has an inversion, which with time reversal keeps every level twofold, so no band's spins are split.", "Coordinates of k are in the reciprocal axes of the conventional cell.", "The remaining notes are on the crystal's structure and ground state.", "The gap in r²SCAN is typically 20 to 30% too narrow, by our tests."], "structure": {"cell": {"a": 11.415, "b": 8.401, "c": 11.668, "beta": 112.24}, "sites": [["K", "2e", 0.0244, 0.25, 0.0282], ["K", "2e", 0.4328, 0.25, 0.0632], ["K", "2e", 0.5314, 0.25, 0.4603], ["K", "2e", 0.9163, 0.25, 0.4155], ["In", "4f", 0.2878, 0.5058, 0.2148], ["H", "2e", 0.2642, 0.25, 0.299], ["H", "2e", 0.5761, 0.25, 0.74], ["Si", "4f", 0.008, 0.5696, 0.2533], ["Si", "4f", 0.2202, 0.0633, 0.4703], ["Si", "4f", 0.2505, 0.5631, 0.8998], ["Si", "4f", 0.3905, 0.0584, 0.7366], ["O", "2e", 0.0487, 0.25, 0.7571], ["O", "2e", 0.1763, 0.25, 0.4649], ["O", "2e", 0.2588, 0.25, 0.2143], ["O", "2e", 0.4093, 0.25, 0.7246], ["O", "2e", 0.6641, 0.25, 0.7489], ["O", "2e", 0.7069, 0.25, 0.0903], ["O", "4f", 0.0874, 0.5351, 0.4018], ["O", "4f", 0.0899, 0.5425, 0.1716], ["O", "4f", 0.1123, 0.5533, 0.7851], ["O", "4f", 0.2473, 0.0123, 0.0221], ["O", "4f", 0.2676, 0.0028, 0.6143], ["O", "4f", 0.3229, 0.0336, 0.4119], ["O", "4f", 0.3542, 0.0302, 0.8577], ["O", "4f", 0.4867, 0.0362, 0.2547]], "relaxed_in": "r²SCAN", "starting_structure": "a measured one from the Crystallography Open Database"}, "values": {"r²SCAN_gap_without_the_coupling_eV": 4.93, "r²SCAN_gap_with_the_coupling_eV": 4.93, "valence_top_at": "zone-boundary point k = (0.5, 0, −0.5)", "conduction_bottom_at": "Γ", "valence_spin_splitting_meV": 0, "valence_spin_splitting_coefficient_α_eV_Å": 0, "conduction_spin_splitting_meV": 0, "conduction_spin_splitting_coefficient_α_eV_Å": 0}, "ground_state": {"method": "r²SCAN", "program": "dft", "energy_above_hull_meV_per_atom": 0, "magnetic_order": "none"}, "notes_on_the_results": {"notes": ["Without the coupling, neither edge is a threefold level that lies clear of the other bands, so no split-off energy is given."]}, "run_times": {"this_property": ["r²SCAN+SOC single point with band energies (76 atoms, 12 k-points, with a search for the band edges over many further k-points): 97 s on 16 vCPUs (AMD EPYC)."]}}